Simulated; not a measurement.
{"formula": "La3FeCu", "space_group": "C2/m", "property": "plasma frequency and Fermi velocity", "method": {"name": "r²SCAN", "program": "The DFT code and BoltzTraP2 26.3.1", "known_error": "In our tests on 28 metals, its plasma frequencies missed the measured ones by 13% in the median and were mostly too high, most of all in the magnets Fe and FeSn, at 1.7 and 2.6 times the measured."}, "notes": ["BoltzTraP2 interpolated the bands from 1675 irreducible k-points. The sums over the Fermi surface are at 300 K, without spin–orbit coupling. The plasma frequency is Drude's, unscreened. All electrons are taken to have one mean free path λ, which isn't calculated. Correlations that make electrons heavier are left out.", "These are the figures of the magnetic order that is given, and can change much with that order.", "The remaining notes are on the crystal's structure and ground state.", "r²SCAN puts the magnetic metals Cr, Fe and Co too low in energy beside many of their compounds, so one that has been made can seem unstable, most of all where that element is among its competing phases.", "r²SCAN can give a metal moments that are too large, or that the real one lacks, and can choose the wrong order."], "values": {"plasma_frequency_eV": 2.29, "rms_fermi_velocity_1e5_m_per_s": 2.53, "resistivity_times_mean_free_path_1e-16_ohm_m2": 25.8, "lowest_plasma_frequency_eV": 1.92, "highest_plasma_frequency_eV": 2.59, "resistivity_times_mean_free_path_along_best_axis_1e-16_ohm_m2": 20.3, "resistivity_times_mean_free_path_along_worst_axis_1e-16_ohm_m2": 35.1, "spin_polarisation_of_current_percent": 3}, "structure": {"cell": {"a": 16.636, "b": 3.917, "c": 8.614, "beta": 95.76}, "sites": [["La", "4i", 0.0643, 0, 0.3236], ["La", "4i", 0.2278, 0, 0.6811], ["La", "4i", 0.4025, 0, 0.0639], ["Fe", "4i", 0.2219, 0, 0.0526], ["Cu", "4i", 0.4256, 0, 0.4224]], "relaxed_in": "r²SCAN", "starting_structure": "a calculated one from the Alexandria database"}, "ground_state": {"method": "r²SCAN", "program": "dft", "energy_above_hull_meV_per_atom": 113, "magnetic_order": "ferromagnetic"}, "notes_on_the_results": {"notes": ["The plasma frequency is 2.59 eV along b, 2.31 at 11° from the normal to the ab plane and 1.92 at 11° from a, with a root mean square of 2.29.", "The resistivity times λ is 20.3 × 10⁻¹⁶ Ω m² along b, 26.0 at 16° from the normal to the ab plane and 35.1 at 16° from a, with a harmonic mean of 25.8.", "The mean plasma frequency is 1.65 eV for the majority spin and 1.59 eV for the minority spin, which add in squares. In these sums the two spins have 0.37 and 0.51 states per eV and atom, with root-mean-square velocities of 2.81 and 2.31 × 10⁵ m/s. With one relaxation time, the current's spin polarisation is 3%, in favour of the majority spin."]}, "run_times": {"this_property": ["r²SCAN single point with band energies, 10 runs (10 atoms, 640 k-points, spin-polarised): from 2.0 min (bands at 82 k-points) to 2.9 min (bands at 320 k-points) on 16 vCPUs (AMD EPYC), summing to 24 min.", "BoltzTraP2, band interpolation and Boltzmann transport, 4 runs (10 atoms): from 5 s (15 bands, 82 irreducible k-points) to 15 s (16 bands, 1,675 irreducible k-points) on 4 vCPUs (Intel Xeon), summing to 31 s.", "Together these used 6.4 vCPU-hours."]}}